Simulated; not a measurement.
{"fragment": "H", "formula": "H", "covered_by": "O*, 6 in the cell, or 5.9 a nm²", "face": "Ru(0001)", "about": "Part of a network of reactions for the thermal atomic layer deposition of Ru on itself. The slab was cut from the crystal at rev-vdW-DF2's lattice (a = 2.711, c = 4.276 Å), and is 6.4 Å thick, with its lowest 50% of atoms held. In rev-vdW-DF2's tests of this slab with Cl, CO and an adatom, a finer k-mesh than the energies' moved an energy of adsorption by up to 0.01 eV (0.5%), a wider cell (where the site was the same) by 0.01 eV (0.6%), and more held layers by 0.07 eV (3.3%), where the percentages are of those energies' mean size.", "method": "Plane-wave PAW DFT in our DFT code. rev-vdW-DF2 made the structures and vibrations, from starts that learned potentials proposed, and r²SCAN+rVV10, optB88-vdW and RPBE are single points on those structures. optB88-vdW is close kin to rev-vdW-DF2, so their agreement shows little. RPBE has no dispersion, so it binds large fragments too weakly, to the slab and to each other. A star marks what is adsorbed. Energies are electronic, with no zero-point energy unless they say so. PET-MAD ran with D3 dispersion. The slab is Ru64, with its lowest 32 atoms held, in a cell of 1.02 nm² by 20 Å, with a dipole correction. Its k-mesh is 2×2 shifted for structures and 3×3 shifted for energies, which are extrapolated from a Gaussian smearing of 0.2 eV. Each energy had a search for lower electronic states. rev-vdW-DF2's also tested for a magnet, and the other methods have spin only where it found one. In a bond or a structure the slab's atoms are marked (s) and the layer's (l), and z is from the slab's highest atom under the layer alone. Atoms count as bonded within 1.22 times the sum of their covalent radii plus 0.1 Å, and hollows of different stacking aren't told apart. Wavenumbers are with the slab held still, so by the reduced mass the stretch of a bond to one of its atoms is too low, by up to about half where that atom is much the lighter. The layer is held still too, so the stretch of a heavy atom's bond to one of its light atoms can be several times too low. The layer's copies are spectators, and whatever the equation names is added to them. Every structure has that same count, which stay whole on the slab but are arranged anew, and its energy is taken against the layer alone, as its own search arranged it, which needn't be the lowest way. What is added can squeeze the spectators into the rest of a small cell, which can cost more than on a wide face at this coverage. Only a metal atom that is added, bare or in a complex, may bond to spectators, and not if one of its ligands is their like. Any other bond to one counts as another species, and so as another step. Whether such a layer would form, or last at a process's temperature, isn't tested here.", "the_layer_alone_in_rev-vdW-DF2": {"copies_by_their_bonds": {"O to 3 Ru": 6}}, "known_errors": ["Against 9 binding energies of H, O and small molecules on Ru, Rh and Ir, derived from measurements, the mean absolute error was 0.33 eV (29% of the mean size) in rev-vdW-DF2, 0.49 (43%) in r²SCAN+rVV10, 0.33 (29%) in optB88-vdW and 0.29 (25%) in RPBE. In rev-vdW-DF2, all of them were too strong. RPBE's error is mostly that of NH₃ and two alkanes, which it binds too weakly or not at all. In rev-vdW-DF2, 7 differences between them of over 0.2 eV (0.61 on average) were 25% off, and 100% had the right sign. So rev-vdW-DF2 missed our pass mark (0.2 eV and 25%, with differences under 50% off and 85% right in sign). Trends between faces are barely tested. No measured case had a halogen, a precursor or a large ligand, or was on Mo or a compound.", "That check is of clean faces. Among spectators only two values were checked, water's binding among O on Ru and CO's barrier to burning among O on Rh (with 0.44 of a layer, against the measured 0.5), and the mean absolute error was 0.18 eV (20% of the mean size) in rev-vdW-DF2, 0.33 (37%) in r²SCAN+rVV10, 0.18 (21%) in optB88-vdW and 0.27 (30%) in RPBE. These are too few for a pass.", "A lower arrangement may exist. A fragment that is no step's reactant has seldom had such a start.", "Of 161 random states and tops on covered faces, a search twice as long from another seed found one lower by over 0.1 eV for 29 (18%), by 1.12 eV at most, and only a higher one for 25. It found one for 1 of the 2 that had none.", "In 14 random cases with no spin in the narrower cells, VASP's r²SCAN+rVV10 gave the saddles' heights over their two ends within 0.008 eV of this program's on average (1.0% of their mean size), and 0.04 eV at worst."], "search": "The learned potential PET-MAD relaxed 56 starts, and then 32 changes to the lowest. Another learned potential relaxed the lowest again. DFT relaxed 4 of the proposed structures.", "reaction": "0.5 H2(g) → H*", "its_energy_eV": {"covered": {"rev-vdW-DF2": -0.31, "r²SCAN+rVV10": -0.4, "optB88-vdW": -0.24, "RPBE": -0.17, "range": "0.23 eV, 82% of their mean size (0.16 eV without RPBE)", "signs": "agree"}, "clean": {"rev-vdW-DF2": -0.62, "r²SCAN+rVV10": -0.73, "optB88-vdW": -0.56, "RPBE": -0.47}}, "rise_from_the_clean_face_eV": {"rev-vdW-DF2": 0.3, "r²SCAN+rVV10": 0.33, "optB88-vdW": 0.31, "RPBE": 0.3, "range": "0.03 eV, 10% of their mean size (0.03 eV without RPBE)", "signs": "agree"}, "in_rev-vdW-DF2": {"bonded": "H to 3 Ru", "bonded_on_the_clean_face": "H to 3 Ru", "bonds_to_the_slab_Å": {"H1–Ru(s)": [1.88, 1.89, 1.92]}, "bader_charge_e": -0.2, "work_function_eV": {"the_layer_alone": 5.8, "with_it": 5.78}, "wavenumbers_cm-1": "621 704 1220", "to_the_nearest_spectators_Å": ["H1–O(l) 3.07", "H1–O(l) 3.09", "H1–O(l) 3.15"], "structure_Å": "H1 0.00 0.00 1.11; Ru(s) -0.03 -1.52 -0.06; Ru(s) -1.29 0.74 -0.05; Ru(s) 1.31 0.72 -0.05; O(l) -2.63 1.58 1.14; O(l) 2.64 1.60 1.13; O(l) -0.09 -3.15 1.13"}, "run_times": ["a search for a fragment's layers with the learned potential PET-MAD (82 atoms): 707 s on 16 vCPUs (AMD EPYC).", "anneals by molecular dynamics, and relaxations with a learned potential, and not DFT (70 atoms): 83 s on one shared H100.", "relaxations with a learned potential, and not DFT, 2 runs (70 to 71 atoms): 1 s each on one shared H100.", "rev-vdW-DF2 relaxation of a slab in our DFT code, 8 runs (70 to 71 atoms): 28 to 53 s each on 16 vCPUs (AMD EPYC).", "rev-vdW-DF2 single point on a slab in our DFT code, with a search for lower electronic states, 4 runs (70 to 71 atoms): 20 to 219 s each on 16 vCPUs (AMD EPYC).", "a search for a fragment's poses with the learned potential PET-MAD (65 atoms): 41 s on 16 vCPUs (AMD EPYC).", "a search for a fragment's poses among spectators with the learned potential PET-MAD (71 atoms): 74 s on 16 vCPUs (AMD EPYC).", "r²SCAN+rVV10 single point on a slab in our DFT code, with a search for lower electronic states, 2 runs (70 to 71 atoms): 120 to 136 s each on 16 vCPUs (AMD EPYC).", "optB88-vdW single point on a slab in our DFT code, with a search for lower electronic states, 2 runs (70 to 71 atoms): 26 to 37 s each on 16 vCPUs (AMD EPYC).", "RPBE single point on a slab in our DFT code, with a search for lower electronic states, 2 runs (70 to 71 atoms): 25 to 27 s each on 16 vCPUs (AMD EPYC).", "rev-vdW-DF2 force constants of an adsorbate by finite differences in our DFT code (71 atoms): 59 s on 16 vCPUs (AMD EPYC)."]}